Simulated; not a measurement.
{"material": "amorphous Al₀.₉Si₀.₁O₁.₅₅ on 4H-SiC", "family": "amorphous insulators on GaN and silicon carbide", "design": {"channel": "4H-SiC", "host": "Al", "guest": "Si", "share": 0.1, "nitrogen": 0}, "what": "one periodic stack of amorphous Al₀.₉Si₀.₁O₁.₅₅ and 4H-SiC(0001), with two interfaces", "formula": "Al40C120H24O80Si124", "method": "Quenched from the melt with the learned potential PET-MAD, and partly relaxed in r²SCAN with the channel's inner planes held. The barriers use this stack's line-up, HSE06 edges for the channel, and dielectric-dependent PBE0 edges for the vibrating glass. The channel is two mirrored halves, whose backs are capped with hydrogen and face each other across a gap.", "check_against_measurements": {"summary": "Barriers for holes were compared with 18 photoemission values from three groups, mostly of simple oxides on GaN. A change of insulator within one group's values was 0.63 eV off, against 1.03 eV for predicting no change, but among the metal oxides alone it was hardly better than predicting no change. Barriers for electrons failed the same check (1.6 eV off, no better than no change), and oxynitrides, the interface's own dipole and the other properties are unchecked.", "properties": {"barrier for holes": {"bar": "missed, with an error in a change of 0.63 eV, where 0.5 was allowed and predicting no change gives 1.03", "least_change_taken_as_resolved": "0.65 eV"}}, "failed": {"barrier for electrons": "an error in a change of 1.63 eV, against a bar of 0.50 and 1.60 for predicting no change"}}, "known_limit": "Against 12 measured cases on GaN and SiC, ten of this method's conduction edges were within about 0.8 eV, as often high as low. MgO's was about 3 eV too low, and that of an oxide of Al and Ti 1.5 eV too high. So a change in the barrier for electrons between insulators was no better than predicting none.", "caveats": ["By our own rule, a cell is partly crystallised if its cations' strongest Bragg peak is over half a perfect crystal's. Glassy ones have 0.15 to 0.4 of it, and some lie between.", "The hybrid's gaps of these glasses can miss those of real films by about 2 eV either way. Silica's is 9.9 eV against a measured 8.9 (Afanas'ev and Stesmans, 2000), and MgO's barriers on GaN are 2.3 eV for holes and 0.1 for electrons, against a measured 1.2 and 2.8 (Supardan and colleagues, 2019)."], "against_photoemission": "This very pair wasn't compared. In the check's Al₂O₃ on 4H-SiC, the insulator's conduction edge over the channel's valence edge is 0.82 eV below one group's measured value, and the barrier for holes is 0.71 eV above one group's measured value. This design may miss by another amount.", "quench_ps": 13.8, "partly_crystallised": false, "strongest_bragg_peak_of_the_cations": 0.249, "barriers_ev": {"electrons": 1.247, "holes": 3.116}, "r2scan_gap_at_one_k_point_ev": 2.444, "largest_force_left_ev_angstrom": 0.101, "structure_from_learned_potential": {"lattice_angstrom": [[9.228, 5.328, 0.0], [-9.228, 5.328, 0.0], [0.0, 0.0, 44.57]], "sites_fractional": [["Si", 0.9984, 0.5049, 0.614], ["Si", 0.1657, 0.8452, 0.6147], ["Si", 0.9959, 0.005, 0.6156], ["Si", 0.1632, 0.3389, 0.6155], ["Si", 0.3314, 0.6712, 0.6152], ["Si", 0.3391, 0.1764, 0.6149], ["Si", 0.4963, 0.5005, 0.6166], ["Si", 0.6642, 0.8411, 0.6156], ["Si", 0.5002, 0.0031, 0.6143], ["Si", 0.6691, 0.3376, 0.6146], ["Si", 0.8377, 0.6761, 0.6179], ["Si", 0.8315, 0.1698, 0.6141], ["C", 0.1645, 0.6736, 0.6015], ["C", 0.3344, 0.0078, 0.6005], ["C", 0.1679, 0.1716, 0.6026], ["C", 0.3322, 0.5032, 0.6014], ["C", 0.4972, 0.8354, 0.6004], ["C", 0.5027, 0.3391, 0.601], ["C", 0.6657, 0.67, 0.6037], ["C", 0.8329, 0.0053, 0.6003], ["C", 0.6666, 0.1699, 0.6002], ["C", 0.8337, 0.5073, 0.6014], ["C", 0.9985, 0.8401, 0.6009], ["C", 0.9977, 0.3376, 0.6004], ["Si", 0.1661, 0.6679, 0.5586], ["Si", 0.3334, 0.0015, 0.5583], ["Si", 0.1669, 0.1672, 0.559], ["Si", 0.3335, 0.5007, 0.5588], ["Si", 0.4995, 0.8334, 0.5584], ["Si", 0.5004, 0.3342, 0.5584], ["Si", 0.6664, 0.667, 0.5597], ["Si", 0.8332, 0.0008, 0.5583], ["Si", 0.6667, 0.1669, 0.5582], ["Si", 0.8335, 0.5018, 0.5587], ["Si", 0.9993, 0.8342, 0.5586], ["Si", 0.9995, 0.334, 0.5582], ["C", 0.1667, 0.5, 0.5444], ["C", 0.3333, 0.8333, 0.5444], ["C", 0.1667, 1.0, 0.5444], ["C", 0.3333, 0.3333, 0.5444], ["C", 0.5, 0.6667, 0.5444], ["C", 0.5, 0.1667, 0.5444], ["C", 0.6667, 0.5, 0.5444], ["C", 0.8333, 0.8333, 0.5444], ["C", 0.6667, 1.0, 0.5444], ["C", 0.8333, 0.3333, 0.5444], ["C", 0.0, 0.6667, 0.5444], ["C", 0.0, 0.1667, 0.5444], ["Si", 0.1667, 0.5, 0.5019], ["Si", 0.3333, 0.8333, 0.5019], ["Si", 0.1667, 1.0, 0.5019], ["Si", 0.3333, 0.3333, 0.5019], ["Si", 0.5, 0.6667, 0.5019], ["Si", 0.5, 0.1667, 0.5019], ["Si", 0.6667, 0.5, 0.5019], ["Si", 0.8333, 0.8333, 0.5019], ["Si", 0.6667, 1.0, 0.5019], ["Si", 0.8333, 0.3333, 0.5019], ["Si", 0.0, 0.6667, 0.5019], ["Si", 0.0, 0.1667, 0.5019], ["C", 0.1667, 0.6667, 0.4877], ["C", 0.3333, 0.0, 0.4877], ["C", 0.1667, 0.1667, 0.4877], ["C", 0.3333, 0.5, 0.4877], ["C", 0.5, 0.8333, 0.4877], ["C", 0.5, 0.3333, 0.4877], ["C", 0.6667, 0.6667, 0.4877], ["C", 0.8333, 0.0, 0.4877], ["C", 0.6667, 0.1667, 0.4877], ["C", 0.8333, 0.5, 0.4877], ["C", 0.0, 0.8333, 0.4877], ["C", 0.0, 0.3333, 0.4877], ["Si", 0.1667, 0.6667, 0.4454], ["Si", 0.3333, 0.0, 0.4454], ["Si", 0.1667, 0.1667, 0.4454], ["Si", 0.3333, 0.5, 0.4454], ["Si", 0.5, 0.8333, 0.4454], ["Si", 0.5, 0.3333, 0.4454], ["Si", 0.6667, 0.6667, 0.4454], ["Si", 0.8333, 0.0, 0.4454], ["Si", 0.6667, 0.1667, 0.4454], ["Si", 0.8333, 0.5, 0.4454], ["Si", 0.0, 0.8333, 0.4454], ["Si", 0.0, 0.3333, 0.4454], ["C", 1.0, 0.5, 0.4314], ["C", 0.1667, 0.8333, 0.4314], ["C", 0.0, 0.0, 0.4314], ["C", 0.1667, 0.3333, 0.4314], ["C", 0.3333, 0.6667, 0.4314], ["C", 0.3333, 0.1667, 0.4314], ["C", 0.5, 0.5, 0.4314], ["C", 0.6667, 0.8333, 0.4314], ["C", 0.5, 1.0, 0.4314], ["C", 0.6667, 0.3333, 0.4314], ["C", 0.8333, 0.6667, 0.4314], ["C", 0.8333, 0.1667, 0.4314], ["Si", 1.0, 0.5, 0.3889], ["Si", 0.1667, 0.8333, 0.3889], ["Si", 0.0, 0.0, 0.3889], ["Si", 0.1667, 0.3333, 0.3889], ["Si", 0.3333, 0.6667, 0.3889], ["Si", 0.3333, 0.1667, 0.3889], ["Si", 0.5, 0.5, 0.3889], ["Si", 0.6667, 0.8333, 0.3889], ["Si", 0.5, 1.0, 0.3889], ["Si", 0.6667, 0.3333, 0.3889], ["Si", 0.8333, 0.6667, 0.3889], ["Si", 0.8333, 0.1667, 0.3889], ["C", 0.1667, 0.6667, 0.3747], ["C", 0.3333, 0.0, 0.3747], ["C", 0.1667, 0.1667, 0.3747], ["C", 0.3333, 0.5, 0.3747], ["C", 0.5, 0.8333, 0.3747], ["C", 0.5, 0.3333, 0.3747], ["C", 0.6667, 0.6667, 0.3747], ["C", 0.8333, 0.0, 0.3747], ["C", 0.6667, 0.1667, 0.3747], ["C", 0.8333, 0.5, 0.3747], ["C", 0.0, 0.8333, 0.3747], ["C", 0.0, 0.3333, 0.3747], ["H", 0.1667, 0.6667, 0.3507], ["H", 0.3333, 0.0, 0.3507], ["H", 0.1667, 0.1667, 0.3507], ["H", 0.3333, 0.5, 0.3507], ["H", 0.5, 0.8333, 0.3507], ["H", 0.5, 0.3333, 0.3507], ["H", 0.6667, 0.6667, 0.3507], ["H", 0.8333, 0.0, 0.3507], ["H", 0.6667, 0.1667, 0.3507], ["H", 0.8333, 0.5, 0.3507], ["H", 0.0, 0.8333, 0.3507], ["H", 0.0, 0.3333, 0.3507], ["Si", 0.0018, 0.4982, 0.0016], ["Si", 0.1747, 0.8329, 0.9973], ["Si", 0.001, 0.0014, 0.9999], ["Si", 0.1711, 0.3357, 0.0022], ["Si", 0.3291, 0.6596, 0.9982], ["Si", 0.3348, 0.1661, 0.0034], ["Si", 0.5011, 0.4999, 0.9997], ["Si", 0.6734, 0.8297, 0.9979], ["Si", 0.5024, 0.003, 0.9993], ["Si", 0.6658, 0.3302, 0.0019], ["Si", 0.8327, 0.6636, 0.9997], ["Si", 0.835, 0.1647, 1.0], ["C", 0.1675, 0.6658, 0.0139], ["C", 0.3353, 0.9987, 0.0144], ["C", 0.1679, 0.1668, 0.0151], ["C", 0.3364, 0.5012, 0.0147], ["C", 0.501, 0.8315, 0.0104], ["C", 0.5018, 0.3335, 0.0149], ["C", 0.6679, 0.6643, 0.0142], ["C", 0.834, 0.9984, 0.014], ["C", 0.668, 0.1652, 0.0142], ["C", 0.834, 0.4972, 0.0142], ["C", 0.0037, 0.8328, 0.0116], ["C", 0.0017, 0.3322, 0.0145], ["Si", 0.167, 0.6669, 0.0563], ["Si", 0.3333, 0.999, 0.0567], ["Si", 0.1665, 0.1665, 0.0572], ["Si", 0.3341, 0.5009, 0.0567], ["Si", 0.5002, 0.8328, 0.0551], ["Si", 0.5005, 0.3339, 0.0571], ["Si", 0.6669, 0.6666, 0.0563], ["Si", 0.8331, 0.9993, 0.0563], ["Si", 0.6666, 0.166, 0.0567], ["Si", 0.8334, 0.4997, 0.0568], ["Si", 0.0008, 0.8332, 0.0555], ["Si", 0.0002, 0.3331, 0.0569], ["C", 0.1667, 0.5, 0.0705], ["C", 0.3333, 0.8333, 0.0705], ["C", 0.1667, 1.0, 0.0705], ["C", 0.3333, 0.3333, 0.0705], ["C", 0.5, 0.6667, 0.0705], ["C", 0.5, 0.1667, 0.0705], ["C", 0.6667, 0.5, 0.0705], ["C", 0.8333, 0.8333, 0.0705], ["C", 0.6667, 1.0, 0.0705], ["C", 0.8333, 0.3333, 0.0705], ["C", 0.0, 0.6667, 0.0705], ["C", 0.0, 0.1667, 0.0705], ["Si", 0.1667, 0.5, 0.113], ["Si", 0.3333, 0.8333, 0.113], ["Si", 0.1667, 1.0, 0.113], ["Si", 0.3333, 0.3333, 0.113], ["Si", 0.5, 0.6667, 0.113], ["Si", 0.5, 0.1667, 0.113], ["Si", 0.6667, 0.5, 0.113], ["Si", 0.8333, 0.8333, 0.113], ["Si", 0.6667, 1.0, 0.113], ["Si", 0.8333, 0.3333, 0.113], ["Si", 0.0, 0.6667, 0.113], ["Si", 0.0, 0.1667, 0.113], ["C", 0.1667, 0.6667, 0.1271], ["C", 0.3333, 0.0, 0.1271], ["C", 0.1667, 0.1667, 0.1271], ["C", 0.3333, 0.5, 0.1271], ["C", 0.5, 0.8333, 0.1271], ["C", 0.5, 0.3333, 0.1271], ["C", 0.6667, 0.6667, 0.1271], ["C", 0.8333, 0.0, 0.1271], ["C", 0.6667, 0.1667, 0.1271], ["C", 0.8333, 0.5, 0.1271], ["C", 0.0, 0.8333, 0.1271], ["C", 0.0, 0.3333, 0.1271], ["Si", 0.1667, 0.6667, 0.1695], ["Si", 0.3333, 0.0, 0.1695], ["Si", 0.1667, 0.1667, 0.1695], ["Si", 0.3333, 0.5, 0.1695], ["Si", 0.5, 0.8333, 0.1695], ["Si", 0.5, 0.3333, 0.1695], ["Si", 0.6667, 0.6667, 0.1695], ["Si", 0.8333, 0.0, 0.1695], ["Si", 0.6667, 0.1667, 0.1695], ["Si", 0.8333, 0.5, 0.1695], ["Si", 0.0, 0.8333, 0.1695], ["Si", 0.0, 0.3333, 0.1695], ["C", 1.0, 0.5, 0.1835], ["C", 0.1667, 0.8333, 0.1835], ["C", 0.0, 0.0, 0.1835], ["C", 0.1667, 0.3333, 0.1835], ["C", 0.3333, 0.6667, 0.1835], ["C", 0.3333, 0.1667, 0.1835], ["C", 0.5, 0.5, 0.1835], ["C", 0.6667, 0.8333, 0.1835], ["C", 0.5, 1.0, 0.1835], ["C", 0.6667, 0.3333, 0.1835], ["C", 0.8333, 0.6667, 0.1835], ["C", 0.8333, 0.1667, 0.1835], ["Si", 1.0, 0.5, 0.226], ["Si", 0.1667, 0.8333, 0.226], ["Si", 0.0, 0.0, 0.226], ["Si", 0.1667, 0.3333, 0.226], ["Si", 0.3333, 0.6667, 0.226], ["Si", 0.3333, 0.1667, 0.226], ["Si", 0.5, 0.5, 0.226], ["Si", 0.6667, 0.8333, 0.226], ["Si", 0.5, 1.0, 0.226], ["Si", 0.6667, 0.3333, 0.226], ["Si", 0.8333, 0.6667, 0.226], ["Si", 0.8333, 0.1667, 0.226], ["C", 0.1667, 0.6667, 0.2401], ["C", 0.3333, 0.0, 0.2401], ["C", 0.1667, 0.1667, 0.2401], ["C", 0.3333, 0.5, 0.2401], ["C", 0.5, 0.8333, 0.2401], ["C", 0.5, 0.3333, 0.2401], ["C", 0.6667, 0.6667, 0.2401], ["C", 0.8333, 0.0, 0.2401], ["C", 0.6667, 0.1667, 0.2401], ["C", 0.8333, 0.5, 0.2401], ["C", 0.0, 0.8333, 0.2401], ["C", 0.0, 0.3333, 0.2401], ["H", 0.1667, 0.6667, 0.2641], ["H", 0.3333, 0.0, 0.2641], ["H", 0.1667, 0.1667, 0.2641], ["H", 0.3333, 0.5, 0.2641], ["H", 0.5, 0.8333, 0.2641], ["H", 0.5, 0.3333, 0.2641], ["H", 0.6667, 0.6667, 0.2641], ["H", 0.8333, 0.0, 0.2641], ["H", 0.6667, 0.1667, 0.2641], ["H", 0.8333, 0.5, 0.2641], ["H", 0.0, 0.8333, 0.2641], ["H", 0.0, 0.3333, 0.2641], ["O", 0.1738, 0.8772, 0.6513], ["Al", 0.1627, 0.5988, 0.6734], ["O", 0.2049, 0.1918, 0.912], ["O", 0.1425, 0.9911, 0.8705], ["O", 0.8329, 0.1681, 0.964], ["Si", 0.2278, 0.045, 0.8389], ["Al", 0.7711, 0.6924, 0.8199], ["O", 0.779, 0.9724, 0.9122], ["O", 0.6425, 0.3115, 0.8689], ["O", 0.0171, 0.0289, 0.9635], ["Al", 0.6345, 0.9775, 0.8925], ["Al", 0.8628, 0.1562, 0.9269], ["Si", 0.781, 0.3375, 0.8866], ["O", 0.9131, 0.9591, 0.7568], ["O", 0.427, 0.7241, 0.8048], ["Al", 0.3015, 0.4175, 0.7649], ["Al", 0.9525, 0.8566, 0.6767], ["O", 0.6667, 0.8701, 0.6508], ["Al", 0.3564, 0.8902, 0.9363], ["O", 0.623, 0.5218, 0.8375], ["Al", 0.7937, 0.0044, 0.7791], ["O", 0.5548, 0.3873, 0.7026], ["O", 0.6539, 0.0067, 0.8538], ["O", 0.3135, 0.6644, 0.6512], ["O", 0.2944, 0.5764, 0.7545], ["O", 0.993, 0.4942, 0.6525], ["O", 0.1455, 0.3393, 0.6511], ["O", 0.2013, 0.2242, 0.7575], ["O", 0.6408, 0.9958, 0.7991], ["O", 0.6315, 0.8336, 0.7524], ["Al", 0.3342, 0.1553, 0.8937], ["O", 0.9922, 0.4895, 0.9634], ["O", 0.3652, 0.1861, 0.6544], ["O", 0.3788, 0.0472, 0.9162], ["O", 0.1772, 0.336, 0.9648], ["O", 0.9102, 0.6863, 0.8001], ["O", 0.6971, 0.8208, 0.9624], ["Al", 0.0989, 0.2404, 0.8209], ["O", 0.177, 0.1229, 0.8134], ["Al", 0.1447, 0.4907, 0.9413], ["Al", 0.4506, 0.755, 0.7648], ["O", 0.3752, 0.8399, 0.7428], ["O", 0.1351, 0.278, 0.858], ["O", 0.367, 0.0091, 0.7044], ["Al", 0.176, 0.1753, 0.9505], ["O", 0.4982, 0.028, 0.962], ["Al", 0.0854, 0.045, 0.739], ["O", 0.6853, 0.0434, 0.7057], ["O", 0.2204, 0.912, 0.8208], ["O", 0.1104, 0.5975, 0.8078], ["Al", 0.8267, 0.3354, 0.6683], ["Al", 0.2055, 0.8723, 0.7258], ["O", 0.8116, 0.8699, 0.6973], ["Al", 0.1736, 0.3224, 0.8939], ["Al", 0.1323, 0.3134, 0.6892], ["Al", 0.6146, 0.4744, 0.7373], ["O", 0.6627, 0.3298, 0.9636], ["O", 0.9116, 0.1467, 0.8123], ["Al", 0.5882, 0.8454, 0.8264], ["O", 0.5353, 0.7261, 0.863], ["Al", 0.6264, 0.259, 0.778], ["O", 0.8296, 0.4626, 0.9116], ["O", 0.6843, 0.3393, 0.6509], ["Al", 0.79, 0.0016, 0.6751], ["Al", 0.3436, 0.0089, 0.6665], ["O", 0.2281, 0.407, 0.8026], ["Al", 0.7468, 0.1403, 0.8241], ["Al", 0.5651, 0.317, 0.8345], ["Al", 0.2555, 0.5781, 0.8165], ["Al", 0.2918, 0.1466, 0.7798], ["Al", 0.0783, 0.7289, 0.8199], ["O", 0.0364, 0.313, 0.9186], ["O", 0.7254, 0.8192, 0.8086], ["O", 0.2986, 0.6327, 0.962], ["Si", 0.833, 0.1852, 0.7215], ["O", 0.4808, 0.3148, 0.916], ["O", 0.2086, 0.837, 0.9614], ["O", 0.4797, 0.4726, 0.7587], ["O", 0.6963, 0.2706, 0.8149], ["Si", 0.4271, 0.3418, 0.6785], ["O", 0.182, 0.7251, 0.7004], ["Al", 0.8308, 0.4904, 0.9488], ["O", 0.3442, 0.4889, 0.9049], ["O", 0.5614, 0.1404, 0.7498], ["O", 0.2813, 0.2961, 0.6975], ["O", 0.381, 0.1783, 0.8538], ["O", 0.829, 0.1754, 0.6521], ["O", 0.4747, 0.4682, 0.6531], ["O", 0.2092, 0.993, 0.7566], ["O", 0.9654, 0.1664, 0.7043], ["O", 0.4649, 0.2462, 0.7969], ["O", 0.866, 0.6991, 0.654], ["O", 0.8368, 0.1656, 0.7565], ["Al", 0.3662, 0.6613, 0.8883], ["O", 0.0752, 0.9233, 0.7085], ["Al", 0.6443, 0.6447, 0.8696], ["O", 0.4942, 0.4933, 0.9637], ["Al", 0.0777, 0.5615, 0.8729], ["O", 0.3339, 0.1731, 0.9658], ["O", 0.9755, 0.0024, 0.6525], ["O", 0.926, 0.3874, 0.8668], ["O", 0.0406, 0.6992, 0.8607], ["O", 0.824, 0.6381, 0.9634], ["Al", 0.8872, 0.6112, 0.7621], ["Al", 0.7698, 0.8188, 0.7345], ["Al", 0.7833, 0.8115, 0.9294], ["O", 0.7295, 0.4332, 0.7618], ["O", 0.0628, 0.6714, 0.7491], ["O", 0.7296, 0.1771, 0.9048], ["O", 0.1758, 0.6038, 0.9083], ["O", 0.4888, 0.0057, 0.6503], ["O", 0.7742, 0.6578, 0.7392], ["Al", 0.1796, 0.6152, 0.7318], ["O", 0.1471, 0.4768, 0.7033], ["O", 0.2475, 0.5962, 0.8564], ["Al", 0.511, 0.0068, 0.7243], ["O", 0.6404, 0.6385, 0.9094], ["Al", 0.4902, 0.4824, 0.9254], ["Al", 0.4917, 0.1926, 0.9435], ["Al", 0.9869, 0.8171, 0.8793], ["O", 0.9383, 0.8222, 0.9151], ["O", 0.8263, 0.7597, 0.8576], ["O", 0.4547, 0.8427, 0.9078], ["O", 0.8418, 0.328, 0.7068]]}, "structure_after_r2scan": {"lattice_angstrom": [[9.228, 5.328, 0.0], [-9.228, 5.328, 0.0], [0.0, 0.0, 44.57]], "sites_fractional": [["Si", 0.9977, 0.5024, 0.6139], ["Si", 0.1646, 0.8424, 0.6146], ["Si", 0.9954, 0.0025, 0.6153], ["Si", 0.1629, 0.3363, 0.615], ["Si", 0.3311, 0.6685, 0.6151], ["Si", 0.3384, 0.1737, 0.6146], ["Si", 0.4958, 0.498, 0.6163], ["Si", 0.6642, 0.8389, 0.6156], ["Si", 0.4995, 0.0006, 0.6141], ["Si", 0.6689, 0.3353, 0.6146], ["Si", 0.8371, 0.6731, 0.6174], ["Si", 0.8309, 0.1674, 0.6138], ["C", 0.1641, 0.6715, 0.6016], ["C", 0.3336, 0.0052, 0.6004], ["C", 0.1673, 0.1692, 0.6025], ["C", 0.3321, 0.5013, 0.6013], ["C", 0.4969, 0.8332, 0.6005], ["C", 0.5024, 0.3368, 0.601], ["C", 0.6651, 0.6679, 0.6037], ["C", 0.8328, 0.0033, 0.6002], ["C", 0.6657, 0.1675, 0.6001], ["C", 0.8333, 0.5049, 0.6012], ["C", 0.9981, 0.838, 0.6007], ["C", 0.9974, 0.3357, 0.6003], ["Si", 0.1659, 0.6676, 0.5587], ["Si", 0.3333, 0.0011, 0.5583], ["Si", 0.1669, 0.1667, 0.559], ["Si", 0.3335, 0.5004, 0.5588], ["Si", 0.4994, 0.8329, 0.5585], ["Si", 0.5005, 0.3338, 0.5585], ["Si", 0.6662, 0.6666, 0.5597], ["Si", 0.8331, 0.0005, 0.5583], ["Si", 0.6665, 0.1665, 0.5582], ["Si", 0.8334, 0.5014, 0.5587], ["Si", 0.9993, 0.834, 0.5586], ["Si", 0.9993, 0.3336, 0.5582], ["C", 0.1667, 0.5, 0.5444], ["C", 0.3333, 0.8333, 0.5444], ["C", 0.1667, 1.0, 0.5444], ["C", 0.3333, 0.3333, 0.5444], ["C", 0.5, 0.6667, 0.5444], ["C", 0.5, 0.1667, 0.5444], ["C", 0.6667, 0.5, 0.5444], ["C", 0.8333, 0.8333, 0.5444], ["C", 0.6667, 1.0, 0.5444], ["C", 0.8333, 0.3333, 0.5444], ["C", 0.0, 0.6667, 0.5444], ["C", 0.0, 0.1667, 0.5444], ["Si", 0.1667, 0.5, 0.5019], ["Si", 0.3333, 0.8333, 0.5019], ["Si", 0.1667, 1.0, 0.5019], ["Si", 0.3333, 0.3333, 0.5019], ["Si", 0.5, 0.6667, 0.5019], ["Si", 0.5, 0.1667, 0.5019], ["Si", 0.6667, 0.5, 0.5019], ["Si", 0.8333, 0.8333, 0.5019], ["Si", 0.6667, 1.0, 0.5019], ["Si", 0.8333, 0.3333, 0.5019], ["Si", 0.0, 0.6667, 0.5019], ["Si", 0.0, 0.1667, 0.5019], ["C", 0.1667, 0.6667, 0.4877], ["C", 0.3333, 0.0, 0.4877], ["C", 0.1667, 0.1667, 0.4877], ["C", 0.3333, 0.5, 0.4877], ["C", 0.5, 0.8333, 0.4877], ["C", 0.5, 0.3333, 0.4877], ["C", 0.6667, 0.6667, 0.4877], ["C", 0.8333, 0.0, 0.4877], ["C", 0.6667, 0.1667, 0.4877], ["C", 0.8333, 0.5, 0.4877], ["C", 0.0, 0.8333, 0.4877], ["C", 0.0, 0.3333, 0.4877], ["Si", 0.1667, 0.6667, 0.4454], ["Si", 0.3333, 0.0, 0.4454], ["Si", 0.1667, 0.1667, 0.4454], ["Si", 0.3333, 0.5, 0.4454], ["Si", 0.5, 0.8333, 0.4454], ["Si", 0.5, 0.3333, 0.4454], ["Si", 0.6667, 0.6667, 0.4454], ["Si", 0.8333, 0.0, 0.4454], ["Si", 0.6667, 0.1667, 0.4454], ["Si", 0.8333, 0.5, 0.4454], ["Si", 0.0, 0.8333, 0.4454], ["Si", 0.0, 0.3333, 0.4454], ["C", 1.0, 0.5, 0.4314], ["C", 0.1667, 0.8333, 0.4314], ["C", 0.0, 0.0, 0.4314], ["C", 0.1667, 0.3333, 0.4314], ["C", 0.3333, 0.6667, 0.4314], ["C", 0.3333, 0.1667, 0.4314], ["C", 0.5, 0.5, 0.4314], ["C", 0.6667, 0.8333, 0.4314], ["C", 0.5, 1.0, 0.4314], ["C", 0.6667, 0.3333, 0.4314], ["C", 0.8333, 0.6667, 0.4314], ["C", 0.8333, 0.1667, 0.4314], ["Si", 1.0, 0.5, 0.3889], ["Si", 0.1667, 0.8333, 0.3889], ["Si", 0.0, 0.0, 0.3889], ["Si", 0.1667, 0.3333, 0.3889], ["Si", 0.3333, 0.6667, 0.3889], ["Si", 0.3333, 0.1667, 0.3889], ["Si", 0.5, 0.5, 0.3889], ["Si", 0.6667, 0.8333, 0.3889], ["Si", 0.5, 1.0, 0.3889], ["Si", 0.6667, 0.3333, 0.3889], ["Si", 0.8333, 0.6667, 0.3889], ["Si", 0.8333, 0.1667, 0.3889], ["C", 0.1667, 0.6667, 0.3747], ["C", 0.3333, 0.0, 0.3747], ["C", 0.1667, 0.1667, 0.3747], ["C", 0.3333, 0.5, 0.3747], ["C", 0.5, 0.8333, 0.3747], ["C", 0.5, 0.3333, 0.3747], ["C", 0.6667, 0.6667, 0.3747], ["C", 0.8333, 0.0, 0.3747], ["C", 0.6667, 0.1667, 0.3747], ["C", 0.8333, 0.5, 0.3747], ["C", 0.0, 0.8333, 0.3747], ["C", 0.0, 0.3333, 0.3747], ["H", 0.1667, 0.6667, 0.3507], ["H", 0.3333, 0.0, 0.3507], ["H", 0.1667, 0.1667, 0.3507], ["H", 0.3333, 0.5, 0.3507], ["H", 0.5, 0.8333, 0.3507], ["H", 0.5, 0.3333, 0.3507], ["H", 0.6667, 0.6667, 0.3507], ["H", 0.8333, 0.0, 0.3507], ["H", 0.6667, 0.1667, 0.3507], ["H", 0.8333, 0.5, 0.3507], ["H", 0.0, 0.8333, 0.3507], ["H", 0.0, 0.3333, 0.3507], ["Si", 0.0009, 0.4966, 0.0014], ["Si", 0.1737, 0.8312, 0.9972], ["Si", 0.0001, 0.9995, 0.9996], ["Si", 0.1703, 0.3343, 0.0019], ["Si", 0.3281, 0.6579, 0.998], ["Si", 0.3342, 0.1645, 0.0031], ["Si", 0.5001, 0.4981, 0.9996], ["Si", 0.6726, 0.8279, 0.9977], ["Si", 0.5016, 0.001, 0.9993], ["Si", 0.6647, 0.3283, 0.0016], ["Si", 0.8318, 0.6618, 0.9995], ["Si", 0.8337, 0.1627, 0.9997], ["C", 0.1665, 0.6643, 0.0138], ["C", 0.3346, 0.9975, 0.0143], ["C", 0.1674, 0.1654, 0.0149], ["C", 0.3356, 0.4995, 0.0146], ["C", 0.5005, 0.8299, 0.0103], ["C", 0.5009, 0.3319, 0.0147], ["C", 0.6672, 0.6627, 0.0141], ["C", 0.8333, 0.9968, 0.0138], ["C", 0.6674, 0.1637, 0.0141], ["C", 0.8332, 0.4957, 0.0141], ["C", 0.0027, 0.8312, 0.0115], ["C", 0.0009, 0.3307, 0.0143], ["Si", 0.1667, 0.6666, 0.0562], ["Si", 0.3332, 0.9989, 0.0565], ["Si", 0.1664, 0.1664, 0.057], ["Si", 0.334, 0.5006, 0.0566], ["Si", 0.5, 0.8324, 0.0551], ["Si", 0.5004, 0.3336, 0.0569], ["Si", 0.6667, 0.6662, 0.0562], ["Si", 0.833, 0.999, 0.0561], ["Si", 0.6665, 0.1657, 0.0565], ["Si", 0.8332, 0.4993, 0.0567], ["Si", 0.0007, 0.8329, 0.0554], ["Si", 0.0001, 0.3329, 0.0567], ["C", 0.1667, 0.5, 0.0705], ["C", 0.3333, 0.8333, 0.0705], ["C", 0.1667, 1.0, 0.0705], ["C", 0.3333, 0.3333, 0.0705], ["C", 0.5, 0.6667, 0.0705], ["C", 0.5, 0.1667, 0.0705], ["C", 0.6667, 0.5, 0.0705], ["C", 0.8333, 0.8333, 0.0705], ["C", 0.6667, 1.0, 0.0705], ["C", 0.8333, 0.3333, 0.0705], ["C", 0.0, 0.6667, 0.0705], ["C", 0.0, 0.1667, 0.0705], ["Si", 0.1667, 0.5, 0.113], ["Si", 0.3333, 0.8333, 0.113], ["Si", 0.1667, 1.0, 0.113], ["Si", 0.3333, 0.3333, 0.113], ["Si", 0.5, 0.6667, 0.113], ["Si", 0.5, 0.1667, 0.113], ["Si", 0.6667, 0.5, 0.113], ["Si", 0.8333, 0.8333, 0.113], ["Si", 0.6667, 1.0, 0.113], ["Si", 0.8333, 0.3333, 0.113], ["Si", 0.0, 0.6667, 0.113], ["Si", 0.0, 0.1667, 0.113], ["C", 0.1667, 0.6667, 0.1271], ["C", 0.3333, 0.0, 0.1271], ["C", 0.1667, 0.1667, 0.1271], ["C", 0.3333, 0.5, 0.1271], ["C", 0.5, 0.8333, 0.1271], ["C", 0.5, 0.3333, 0.1271], ["C", 0.6667, 0.6667, 0.1271], ["C", 0.8333, 0.0, 0.1271], ["C", 0.6667, 0.1667, 0.1271], ["C", 0.8333, 0.5, 0.1271], ["C", 0.0, 0.8333, 0.1271], ["C", 0.0, 0.3333, 0.1271], ["Si", 0.1667, 0.6667, 0.1695], ["Si", 0.3333, 0.0, 0.1695], ["Si", 0.1667, 0.1667, 0.1695], ["Si", 0.3333, 0.5, 0.1695], ["Si", 0.5, 0.8333, 0.1695], ["Si", 0.5, 0.3333, 0.1695], ["Si", 0.6667, 0.6667, 0.1695], ["Si", 0.8333, 0.0, 0.1695], ["Si", 0.6667, 0.1667, 0.1695], ["Si", 0.8333, 0.5, 0.1695], ["Si", 0.0, 0.8333, 0.1695], ["Si", 0.0, 0.3333, 0.1695], ["C", 1.0, 0.5, 0.1835], ["C", 0.1667, 0.8333, 0.1835], ["C", 0.0, 0.0, 0.1835], ["C", 0.1667, 0.3333, 0.1835], ["C", 0.3333, 0.6667, 0.1835], ["C", 0.3333, 0.1667, 0.1835], ["C", 0.5, 0.5, 0.1835], ["C", 0.6667, 0.8333, 0.1835], ["C", 0.5, 1.0, 0.1835], ["C", 0.6667, 0.3333, 0.1835], ["C", 0.8333, 0.6667, 0.1835], ["C", 0.8333, 0.1667, 0.1835], ["Si", 1.0, 0.5, 0.226], ["Si", 0.1667, 0.8333, 0.226], ["Si", 0.0, 0.0, 0.226], ["Si", 0.1667, 0.3333, 0.226], ["Si", 0.3333, 0.6667, 0.226], ["Si", 0.3333, 0.1667, 0.226], ["Si", 0.5, 0.5, 0.226], ["Si", 0.6667, 0.8333, 0.226], ["Si", 0.5, 1.0, 0.226], ["Si", 0.6667, 0.3333, 0.226], ["Si", 0.8333, 0.6667, 0.226], ["Si", 0.8333, 0.1667, 0.226], ["C", 0.1667, 0.6667, 0.2401], ["C", 0.3333, 0.0, 0.2401], ["C", 0.1667, 0.1667, 0.2401], ["C", 0.3333, 0.5, 0.2401], ["C", 0.5, 0.8333, 0.2401], ["C", 0.5, 0.3333, 0.2401], ["C", 0.6667, 0.6667, 0.2401], ["C", 0.8333, 0.0, 0.2401], ["C", 0.6667, 0.1667, 0.2401], ["C", 0.8333, 0.5, 0.2401], ["C", 0.0, 0.8333, 0.2401], ["C", 0.0, 0.3333, 0.2401], ["H", 0.1667, 0.6667, 0.2641], ["H", 0.3333, 0.0, 0.2641], ["H", 0.1667, 0.1667, 0.2641], ["H", 0.3333, 0.5, 0.2641], ["H", 0.5, 0.8333, 0.2641], ["H", 0.5, 0.3333, 0.2641], ["H", 0.6667, 0.6667, 0.2641], ["H", 0.8333, 0.0, 0.2641], ["H", 0.6667, 0.1667, 0.2641], ["H", 0.8333, 0.5, 0.2641], ["H", 0.0, 0.8333, 0.2641], ["H", 0.0, 0.3333, 0.2641], ["O", 0.1713, 0.8754, 0.6513], ["Al", 0.162, 0.589, 0.6733], ["O", 0.2023, 0.1849, 0.9118], ["O", 0.1385, 0.9816, 0.8704], ["O", 0.83, 0.1639, 0.9638], ["Si", 0.2254, 0.036, 0.8391], ["Al", 0.7685, 0.6801, 0.8198], ["O", 0.7773, 0.965, 0.9122], ["O", 0.6407, 0.3018, 0.8687], ["O", 0.0171, 0.0262, 0.9633], ["Al", 0.6331, 0.9698, 0.8924], ["Al", 0.861, 0.1488, 0.9269], ["Si", 0.7797, 0.33, 0.8865], ["O", 0.9112, 0.9442, 0.7567], ["O", 0.4243, 0.7099, 0.8041], ["Al", 0.299, 0.4047, 0.7644], ["Al", 0.9562, 0.8502, 0.676], ["O", 0.6689, 0.8679, 0.6508], ["Al", 0.3556, 0.8855, 0.9364], ["O", 0.62, 0.5101, 0.8374], ["Al", 0.7883, 0.9864, 0.7787], ["O", 0.553, 0.3798, 0.7021], ["O", 0.6508, 0.9936, 0.8535], ["O", 0.3126, 0.6592, 0.6511], ["O", 0.2923, 0.5639, 0.7534], ["O", 0.9921, 0.4899, 0.6525], ["O", 0.1452, 0.3348, 0.6507], ["O", 0.2002, 0.2103, 0.757], ["O", 0.6372, 0.9815, 0.7987], ["O", 0.6307, 0.8197, 0.752], ["Al", 0.3327, 0.1494, 0.8938], ["O", 0.9904, 0.4864, 0.9632], ["O", 0.3649, 0.1822, 0.6543], ["O", 0.3776, 0.0412, 0.916], ["O", 0.1758, 0.3339, 0.9645], ["O", 0.9093, 0.6764, 0.8001], ["O", 0.6964, 0.8175, 0.9624], ["Al", 0.0953, 0.2288, 0.8207], ["O", 0.1745, 0.1124, 0.8132], ["Al", 0.1426, 0.485, 0.9416], ["Al", 0.4487, 0.7421, 0.764], ["O", 0.3773, 0.8325, 0.7428], ["O", 0.1344, 0.2695, 0.8576], ["O", 0.3652, 0.9999, 0.7044], ["Al", 0.1752, 0.173, 0.9504], ["O", 0.497, 0.0242, 0.9618], ["Al", 0.0841, 0.0293, 0.7395], ["O", 0.6813, 0.0321, 0.7053], ["O", 0.22, 0.9036, 0.821], ["O", 0.1099, 0.5889, 0.8076], ["Al", 0.8263, 0.33, 0.6683], ["Al", 0.2072, 0.8612, 0.7258], ["O", 0.8142, 0.8609, 0.6969], ["Al", 0.1709, 0.3151, 0.8936], ["Al", 0.1275, 0.3015, 0.6884], ["Al", 0.6132, 0.4629, 0.7371], ["O", 0.6608, 0.3267, 0.9633], ["O", 0.9085, 0.1332, 0.8121], ["Al", 0.5845, 0.8316, 0.826], ["O", 0.5316, 0.7136, 0.8626], ["Al", 0.6234, 0.2471, 0.7781], ["O", 0.8276, 0.4556, 0.9114], ["O", 0.6854, 0.3355, 0.6508], ["Al", 0.7978, 0.997, 0.6747], ["Al", 0.3421, 0.0044, 0.6664], ["O", 0.2227, 0.3947, 0.8018], ["Al", 0.7431, 0.1255, 0.8237], ["Al", 0.5625, 0.306, 0.8345], ["Al", 0.2527, 0.5662, 0.8164], ["Al", 0.2894, 0.1331, 0.7798], ["Al", 0.078, 0.7201, 0.8198], ["O", 0.0341, 0.3056, 0.9182], ["O", 0.7233, 0.807, 0.8084], ["O", 0.2968, 0.6293, 0.9619], ["Si", 0.8273, 0.173, 0.7211], ["O", 0.4786, 0.3089, 0.9158], ["O", 0.2077, 0.8343, 0.9613], ["O", 0.4772, 0.4599, 0.7583], ["O", 0.6923, 0.2558, 0.8149], ["Si", 0.4255, 0.3368, 0.678], ["O", 0.1823, 0.7136, 0.7007], ["Al", 0.8289, 0.4867, 0.9486], ["O", 0.343, 0.4807, 0.9045], ["O", 0.5614, 0.1332, 0.7491], ["O", 0.2789, 0.2891, 0.6969], ["O", 0.3782, 0.17, 0.8539], ["O", 0.8296, 0.1719, 0.6518], ["O", 0.4733, 0.4641, 0.6529], ["O", 0.2071, 0.978, 0.7571], ["O", 0.9577, 0.154, 0.7027], ["O", 0.4619, 0.2331, 0.797], ["O", 0.8664, 0.6936, 0.6535], ["O", 0.835, 0.1502, 0.756], ["Al", 0.3644, 0.6527, 0.8881], ["O", 0.0761, 0.913, 0.7085], ["Al", 0.6414, 0.6339, 0.8695], ["O", 0.4924, 0.4901, 0.9636], ["Al", 0.0764, 0.5536, 0.873], ["O", 0.3328, 0.1705, 0.9654], ["O", 0.9742, 0.9973, 0.6525], ["O", 0.9245, 0.3811, 0.8666], ["O", 0.041, 0.692, 0.8607], ["O", 0.8229, 0.6349, 0.9632], ["Al", 0.8848, 0.5992, 0.7623], ["Al", 0.7691, 0.8063, 0.7337], ["Al", 0.781, 0.8038, 0.9296], ["O", 0.7268, 0.422, 0.7623], ["O", 0.058, 0.6552, 0.749], ["O", 0.7292, 0.1695, 0.9043], ["O", 0.1746, 0.5951, 0.9082], ["O", 0.4862, 0.0016, 0.6501], ["O", 0.7732, 0.6453, 0.7388], ["Al", 0.1716, 0.5974, 0.7315], ["O", 0.1395, 0.4627, 0.7028], ["O", 0.2452, 0.5865, 0.8562], ["Al", 0.5097, 0.9978, 0.7239], ["O", 0.6384, 0.6311, 0.9093], ["Al", 0.4882, 0.476, 0.9254], ["Al", 0.4898, 0.1874, 0.9434], ["Al", 0.984, 0.8077, 0.8792], ["O", 0.9345, 0.8133, 0.9148], ["O", 0.8235, 0.7477, 0.8574], ["O", 0.4527, 0.8355, 0.9074], ["O", 0.8368, 0.3171, 0.7069]]}, "definitions": "The barrier for holes is the channel's valence edge less the insulator's, and that for electrons is the insulator's conduction edge less the channel's. By our own rule, the glass's valence edge passes over one filled level for every 20 anions, which in oxides usually puts it 0.2 to 0.7 eV under the highest, and with nitrogen can put it further. Its conduction edge passes over up to as many empty levels that are spread over fewer than ten atoms.", "run_times": ["r²SCAN and HSE06 on the channel's crystal (8 atoms): 8 s on 16 vCPUs (Intel Xeon).", "melt, quench and vibrations of the glass with PET-MAD, 6 runs (125 atoms): 2,697 to 4,099 s each on 4 vCPUs (AMD EPYC).", "r²SCAN relaxation of the glass in the DFT code, 6 runs (125 atoms): 99 to 333 s each on 16 vCPUs (AMD EPYC, Intel Xeon).", "levels of the glass in the DFT code, once with HSE06 and twice with dielectric-dependent PBE0, 6 runs (125 atoms): 133 to 356 s each on 16 vCPUs (AMD EPYC, Intel Xeon).", "melt and quench of the insulator on the channel with PET-MAD, 10 runs (292 atoms): 737 to 6,252 s each on 16 vCPUs (AMD EPYC, Intel Xeon).", "r²SCAN relaxation of the stack in the DFT code, 10 runs (388 atoms): 120 to 407 s each on 16 vCPUs (AMD EPYC, Intel Xeon)."]}